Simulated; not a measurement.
{"formula": "Cs4PbBr6", "space_group": "R-3c", "property": "the optical frequencies, with the atoms that move in each", "method": {"name": "lattice dynamics at Γ, starting from the crystal as relaxed in optB86b-vdW", "program": "VASP 6.6.1", "run_in": "optB86b-vdW", "as_run": ["VASP calculated the vibrations at Γ from displacements in optB86b-vdW, for the relaxed crystal."], "in_general": "The harmonic frequencies at the zone centre of the primitive cell are calculated in the ground state's own method and magnetic order, for a metal or an insulator. They leave out the longitudinal shift, anharmonicity and the rest of the zone, so they can't show that a crystal is stable. Against 15 or more crystals' measurements, r²SCAN's and HSE06's highest frequency was typically 2 or 3% off, more if soft. Our DFT code gives the force constants, or VASP the forces on displaced atoms, from which our own scripts take them. The scripts impose the crystal's symmetry and the acoustic sum rule, and find the modes."}, "notes": ["VASP calculated the vibrations at Γ from displacements in optB86b-vdW, for the relaxed crystal."], "caution": "Some of these results are doubtful; see the notes after them.", "structure": {"cell": {"a": 13.594, "c": 17.222}, "sites": [["Cs", "6a", 0, 0, 0.25], ["Cs", "18e", 0.3786, 0, 0.25], ["Pb", "6b", 0, 0, 0], ["Br", "36f", 0.031, 0.196, 0.3973]], "relaxed_in": "optB86b-vdW", "starting_structure": "a measured one from the Crystallography Open Database"}, "values": {"lowest_optical_vibration_at_Γ_in_cm⁻¹": 18, "highest_vibration_at_Γ_without_the_longitudinal_shift_in_cm⁻¹": 122}, "notes_on_the_results": {"notes": ["Optical vibrations at Γ in cm⁻¹, each with the element that has the largest share of its kinetic energy: 18 (×2, 66% Cs), 35 (×2, 43% Br), 36 (×2, 62% Cs), 36 (39% Pb), 38 (79% Cs), 40 (68% Cs), 41 (×2, 71% Cs), 42 (54% Cs), 44 (×2, 79% Cs), 46 (55% Br), 46 (60% Cs), 49 (×2, 83% Cs), 50 (×2, 61% Cs), 51 (67% Br), 56 (58% Cs), 57 (×2, 55% Cs), 57 (68% Br), 59 (×2, 87% Cs), 64 (81% Br), 66 (×2, 86% Br), 66 (×2, 91% Br), 67 (58% Cs), 69 (64% Br), 73 (×2, 56% Br), 74 (×2, 66% Br), 74 (86% Cs), 75 (×2, 87% Br), 77 (×2, 95% Br), 84 (×2, 67% Br), 86 (×2, 73% Br), 87 (99% Br), 88 (95% Br), 88 (58% Br), 91 (×2, 50% Br), 96 (52% Cs), 99 (43% Cs), 99 (56% Br), 103 (×2, 99% Br), 106 (×2, 60% Br), 108 (×2, 98% Br), 120 (99% Br), 122 (100% Br). In a polar crystal these are the transverse frequencies.", "The lowest frequency is too near zero to tell whether the crystal would distort, since for such a vibration a real one under 20 cm⁻¹ can't be told from an imaginary one.", "Each element's frequency in cm⁻¹, if one of its atoms moved in every primitive cell, all in step, with the other atoms held, as a root mean square over sites and directions: Cs 57, Pb 71 and Br 79. The root mean square of all the frequencies at Γ, with the three acoustic ones as zero, is 71 cm⁻¹."], "on_the_method": {"caveats": ["The lowest frequency is too near zero to tell whether the crystal would distort, since for such a vibration a real one under 20 cm⁻¹ can't be told from an imaginary one."]}}, "run_times": {"this_calculation": ["VASP, optB86b-vdW forces in one displaced cell for Γ phonons, 11 runs (22 atoms, 3×3×3 k-mesh): 6.8 to 13 min each on 16 vCPUs, summing to 97 min."]}}